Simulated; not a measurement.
{"material": "amorphous As₅₀Sb₁₄Se₃₆", "nominal_atomic_percent": {"As": 50.0, "Sb": 14.0, "Se": 36.0}, "how_its_cells_were_made": "A learned potential (a NEP) cooled 6 melts of about 100 atoms (starting temperature 1200 K) at 0.7 K/ps, under 0.3 GPa, and another, PET-MAD, annealed them. VASP, in r²SCAN+rVV10 without spin, then relaxed each glass's atoms and volume at 0 K. The melts were cooled under a load, which was chosen to bring six trial glasses near their measured densities. So fast a quench leaves more disorder than a real glass has, and the composition may really crystallise or unmix.", "cell": "Number 4 of 6. One cell's values scatter about the glass's.", "atoms_in_the_cell": {"As": 50, "Sb": 14, "Se": 36}, "structure": {"method": "A learned potential's quench, last relaxed in r²SCAN+rVV10 by our DFT code.", "cubic_cell_side_angstrom": 14.062, "positions_angstrom": {"As": [[2.71, 1.39, 1.57], [12.54, 2.96, 6.24], [3.42, 4.85, 11.33], [10.53, 9.97, 2.88], [11.43, 11.64, 4.47], [1.17, 1.48, 4.47], [13.43, 11.76, 2.97], [3.69, 4.23, 5.56], [4.2, 6.99, 3.36], [8.44, 2.56, 3.02], [5.29, 0.3, 9.11], [12.97, 2.2, 3.89], [4.2, 9.82, 13.65], [9.38, 11.0, 6.91], [5.74, 7.01, 12.23], [2.3, 5.95, 4.55], [7.13, 11.45, 12.35], [0.15, 8.34, 2.82], [7.58, 1.31, 5.05], [4.17, 5.49, 7.65], [8.93, 2.51, 12.8], [5.25, 1.98, 4.48], [6.13, 3.47, 2.64], [13.68, 1.24, 7.61], [1.97, 2.74, 6.51], [4.64, 0.32, 2.69], [13.55, 10.67, 9.66], [1.08, 9.07, 11.99], [4.14, 4.44, 13.74], [0.3, 4.56, 6.72], [8.97, 10.56, 10.93], [1.73, 4.04, 2.63], [12.63, 9.83, 1.57], [5.37, 3.42, 10.79], [5.87, 6.98, 6.67], [10.32, 7.82, 4.0], [14.03, 13.78, 5.71], [10.48, 12.46, 11.34], [11.72, 0.22, 8.77], [6.97, 4.84, 12.05], [7.95, 11.68, 8.97], [6.13, 5.88, 4.45], [1.86, 3.02, 10.67], [0.78, 6.62, 12.07], [4.37, 8.55, 5.35], [6.09, 1.51, 1.04], [4.89, 12.15, 10.24], [4.09, 1.95, 13.67], [0.77, 10.19, 4.31], [7.7, 0.07, 9.6]], "Sb": [[1.7, 13.01, 0.79], [2.65, 13.16, 6.43], [13.6, 0.59, 12.25], [11.39, 8.1, 8.49], [4.99, 10.52, 2.05], [8.21, 5.7, 9.84], [9.8, 3.1, 6.81], [12.77, 7.12, 4.76], [10.59, 12.56, 0.01], [13.8, 4.15, 9.35], [2.27, 11.57, 9.75], [7.84, 13.1, 3.64], [11.51, 5.06, 11.85], [7.97, 6.28, 1.33]], "Se": [[10.18, 0.4, 6.92], [7.7, 11.01, 5.2], [7.19, 7.79, 3.35], [0.13, 6.7, 9.74], [2.08, 0.03, 8.79], [12.56, 11.23, 11.73], [12.86, 6.76, 13.41], [2.19, 7.88, 6.1], [10.18, 4.27, 13.96], [13.39, 0.16, 0.7], [5.55, 13.81, 6.84], [1.96, 9.34, 0.2], [10.37, 13.5, 3.24], [5.72, 3.8, 8.39], [13.41, 4.22, 2.58], [9.64, 2.93, 10.56], [2.11, 5.34, 0.69], [12.48, 12.04, 8.05], [11.24, 5.75, 7.59], [6.49, 7.76, 10.1], [2.98, 9.03, 10.63], [10.49, 6.85, 1.82], [9.99, 7.06, 11.2], [10.6, 1.12, 13.96], [4.57, 12.22, 0.08], [1.92, 13.5, 12.29], [2.98, 11.12, 3.64], [9.77, 4.06, 4.34], [5.8, 10.75, 8.54], [2.45, 10.71, 7.33], [8.29, 11.41, 0.4], [9.0, 8.7, 7.4], [7.39, 8.12, 13.67], [0.49, 2.99, 12.66], [7.42, 13.85, 12.0], [12.77, 9.14, 6.39]]}}, "density": {"method": "The volume that VASP's r²SCAN+rVV10 gave after the learned potential's quench.", "known_error": "It was about 4% under the measured density in 32 chalcogenide glasses and films.", "g_per_cm3": 4.95}, "thermal_conductivity": {"method": "Calculated by the harmonic theory of Allen and Feldman, in r²SCAN+rVV10 without spin, by our plane-wave PAW DFT code. That relaxed the cell's atoms again at its volume, to 0.003 eV/Å, and found its force constants by perturbation theory, at 300 eV and Γ. They were interpolated to 4×4×4 wavevectors. The long-ranged forces of the Born charges are left out in this cell, where the filled and empty levels at that k-point, which may be a defect's, lie within 0.5 eV, and the levels there are smeared by 0.05 eV. A mode's diffusivity sums its couplings to the others by the heat flux, and we gave that sum's delta function a Gaussian's standard deviation of 0.39 meV, which is four spacings of the lower half of the modes. The modes have Bose–Einstein statistics, and the structure is frozen at every temperature. Anharmonicity, the long free paths of sound waves, any electrons' heat and a film's interfaces are left out.", "known_error": "It usually reads low, and it failed its check on changes. For about 35 chalcogenide glasses and films at room temperature, it gave a median of about 0.75 of the measured value, and 0.6 to 1.15 for eight in ten. Most bulk selenides read about 0.7, as did Ge₂Sb₂Te₅, the best-measured film, while one laboratory's films and two Te-rich glasses mostly read high. It followed the changes among bulk Ge–Ga–Se glasses, but among like tellurides it did worse than assuming none. Other temperatures are unchecked, and many such glasses soften or crystallise below 600 K.", "at_300_k_w_per_m_k": 0.148, "along_x_y_and_z_at_300_k_w_per_m_k": [0.157, 0.135, 0.151], "by_temperature_w_per_m_k": {"100 K": 0.136, "150 K": 0.143, "200 K": 0.146, "250 K": 0.147, "300 K": 0.148, "400 K": 0.149, "500 K": 0.149, "600 K": 0.149}}, "run_times": ["r²SCAN+rVV10 relaxation, perturbation theory and Allen–Feldman sums in our DFT code (100 atoms): 849 s on 16 vCPUs (AMD EPYC)."]}